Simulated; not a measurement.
{"formula": "BiScO3", "space_group": "R3c", "property": "infrared spectrum", "method": {"name": "r²SCAN, from the harmonic vibrations at Γ and the Born charges", "program": "dft", "known_error": "In our tests of r²SCAN on 200 measured infrared and Raman lines of 41 crystals, half of the frequencies were within 1.6% and nine in ten within 7%, soft ones worst, but no intensity was compared with a measurement."}, "notes": ["By symmetry, the optical modes are 4A1 + 9E, seen in both Raman and infrared spectra; and 5A2, seen in neither.", "Only a few kinds of bond are examined in naming a mode's motion, so it may also stretch others.", "The lines are at their harmonic, transverse frequencies. Stability away from Γ wasn't calculated. Intensities are areas, averaged over directions and for a mole of the formula as it's written. A relative one has the largest as 100, and is null where symmetry forbids the line. Brackets give the direction of the field that is absorbed. Only the main shares of the kinetic energy are given.", "r²SCAN can greatly overstate the polar distortion of a salt of Pb or Bi, and the frequencies and the static permittivity may then be well off.", "The values leave out spin–orbit coupling.", "The remaining notes are on the crystal's structure and ground state.", "With spin–orbit coupling a gap in r²SCAN is usually too narrow, so it needn't be nearer the real one than the gap without."], "values": {"infrared_active_lines": 13, "strongest_line_cm-1": 280, "its_intensity_km_per_mol": 1524, "total_intensity_km_per_mol": 5915, "highest_polar_longitudinal_frequency_cm-1": 631, "lines": [{"frequency_cm-1": 76, "symmetry": "E (⊥ c)", "relative_intensity": 8, "raman_active": true, "kinetic_energy": "Bi 89%"}, {"frequency_cm-1": 115, "symmetry": "A2", "relative_intensity": null, "raman_active": false, "kinetic_energy": "Bi 91%"}, {"frequency_cm-1": 145, "symmetry": "E (⊥ c)", "relative_intensity": 57, "raman_active": true, "kinetic_energy": "O 45%, Bi 34%, Sc 21%"}, {"frequency_cm-1": 158, "symmetry": "A1 (∥ c)", "relative_intensity": 27, "raman_active": true, "kinetic_energy": "O 65%, Bi 17%, Sc 17%"}, {"frequency_cm-1": 242, "symmetry": "A1 (∥ c)", "relative_intensity": 3, "raman_active": true, "kinetic_energy": "O 55%, Sc 33%"}, {"frequency_cm-1": 255, "symmetry": "E (⊥ c)", "relative_intensity": 4, "raman_active": true, "kinetic_energy": "O 88%"}, {"frequency_cm-1": 257, "symmetry": "A2", "relative_intensity": null, "raman_active": false, "kinetic_energy": "O 98%"}, {"frequency_cm-1": 280, "symmetry": "E (⊥ c)", "relative_intensity": 100, "raman_active": true, "kinetic_energy": "Sc 53%, O 46%"}, {"frequency_cm-1": 315, "symmetry": "E (⊥ c)", "relative_intensity": 32, "raman_active": true, "kinetic_energy": "Sc 53%, O 44%", "motion": "stretches Sc–O"}, {"frequency_cm-1": 327, "symmetry": "A1 (∥ c)", "relative_intensity": 78, "raman_active": true, "kinetic_energy": "O 67%, Sc 32%", "motion": "stretches Sc–O"}, {"frequency_cm-1": 337, "symmetry": "A2", "relative_intensity": null, "raman_active": false, "kinetic_energy": "Sc 90%"}, {"frequency_cm-1": 345, "symmetry": "E (⊥ c)", "relative_intensity": 0, "raman_active": true, "kinetic_energy": "O 78%, Sc 21%"}, {"frequency_cm-1": 368, "symmetry": "E (⊥ c)", "relative_intensity": 16, "raman_active": true, "kinetic_energy": "O 98%"}, {"frequency_cm-1": 470, "symmetry": "E (⊥ c)", "relative_intensity": 39, "raman_active": true, "kinetic_energy": "O 86%", "motion": "stretches Sc–O"}, {"frequency_cm-1": 477, "symmetry": "A2", "relative_intensity": null, "raman_active": false, "kinetic_energy": "O 97%"}, {"frequency_cm-1": 485, "symmetry": "E (⊥ c)", "relative_intensity": 17, "raman_active": true, "kinetic_energy": "O 92%", "motion": "stretches Sc–O"}, {"frequency_cm-1": 522, "symmetry": "A1 (∥ c)", "relative_intensity": 7, "raman_active": true, "kinetic_energy": "O 96%", "motion": "stretches Sc–O"}, {"frequency_cm-1": 668, "symmetry": "A2", "relative_intensity": null, "raman_active": false, "kinetic_energy": "O 100%", "motion": "stretches Sc–O"}]}, "structure": {"cell": {"a": 5.756, "c": 14.423}, "sites": [["Bi", "6a", 0, 0, 0], ["Sc", "6a", 0, 0, 0.2148], ["O", "18b", 0.1013, 0.359, 0.2772]], "relaxed_in": "r²SCAN", "starting_structure": "a calculated one from the Materials Project"}, "ground_state": {"method": "r²SCAN", "program": "dft", "energy_above_hull_meV_per_atom": 27, "magnetic_order": "none"}, "notes_on_the_results": {"notes": ["The Born charges, as means over directions and each element's atoms, are 4.49 for Bi, 3.93 for Sc and −2.80 for O. A line's dipole needn't follow from the mean Born charges, since their principal values run from −3.38 to −1.75 for O.", "The remaining notes are on the crystal's structure and ground state.", "Without spin–orbit coupling, a wide gap in r²SCAN of an oxide of Bi is typically within about 10% of the measured edge of absorption."]}, "run_times": {"this_property": ["r²SCAN DFPT Γ-point phonons, permittivity and Born charges with their ground state (10 atoms, 4×4×4 k-mesh, further k-points of its own for the field's response): 18 s on 16 vCPUs (AMD EPYC)."]}}